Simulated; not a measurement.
{"formula": "BaSeF", "space_group": "C2/m", "property": "Bader charges", "method": {"name": "r²SCAN+rVV10, with Bader's analysis of the density", "program": "our DFT code", "known_error": "In our tests on over 100 crystals, our DFT code's and VASP's mean charges of an element differed by 0.01 e in the median, and by about 0.3 e at most, in perchlorates, where our DFT code's match a calculation with all the electrons."}, "notes": ["A Bader charge is not an oxidation state: in a salt it's usually smaller, and in an alloy it also counts how the atoms share the space.", "Our own script averages the atoms' charges, and gives any maximum of the density on a bond between two like atoms of a non-metal or metalloid to those atoms.", "The remaining notes are on the crystal's structure and ground state.", "The gap in r²SCAN+rVV10 is typically 20 to 30% too narrow, by our tests."], "structure": {"cell": {"a": 6.274, "b": 6.371, "c": 7.452, "beta": 103.78}, "sites": [["Ba", "4i", 0.2072, 0, 0.8008], ["Se", "4i", 0.348, 0, 0.3702], ["F", "4g", 0, 0.2379, 0]], "relaxed_in": "r²SCAN+rVV10", "starting_structure": "a calculated one from the Alexandria database"}, "values": {"mean_charges_e": {"Ba": 1.59, "Se": -0.73, "F": -0.86}, "mean_basin_volumes_Å3": {"Ba": 24.8, "Se": 33.1, "F": 14.4}}, "ground_state": {"method": "r²SCAN+rVV10", "program": "our DFT code", "energy_above_hull_meV_per_atom": 0, "magnetic_order": "none"}, "notes_on_the_results": {"notes": ["The remaining notes are on the crystal's structure and ground state.", "The crystal's relaxation began in space group P-1 with 6 atoms in the primitive cell, and ended within 0.03 Å of the higher symmetry of space group C2/m."]}, "run_times": {"this_property": ["Our DFT code, r²SCAN+rVV10 single point with Bader charges (6 atoms, 280 k-points): 8 s on 16 vCPUs (AMD EPYC)."]}}